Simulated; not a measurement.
{"formula": "Ca2PdAuAs2", "space_group": "P-6m2", "property": "orbital make-up of the electronic states", "method": {"name": "r²SCAN, with Löwdin's projections of the states", "program": "our DFT code", "known_error": "In our tests on 61 crystals, our DFT code and VASP agreed within 0.05 eV on a centre and 1 point on a share nine times in ten, but another choice of orbitals often changes a share by 10 to 60% of itself, and typically moves a centre by 0.1 eV, or by 0.3 for an early metal's d and 0.7 for a metal's p."}, "notes": ["Our DFT code projects the states on free atoms' orbitals, made orthogonal by Löwdin's method, and our own script averages over energy, so counts and shares are approximate.", "A shell's centre is the mean energy of the middle 80% of its filled states, over all its element's atoms, and its marks are the means around their 10% and 90% points. Its count includes its share of the bonds, so a formally empty shell has one too.", "Energies are from the Fermi level, and states are counted down to −12 eV, or −17 for As 4s and As 4p. A shell may have gaps between its marks, so its centre is a mean and needn't be a level. Weight in a distant band can pull a mark far out, and the centre too.", "Densities of states are of both spins, and are converged to about 5%, except beside narrow peaks and in dips. Those at the Fermi level are averaged over about 0.1 eV, so beside a steep edge they take in its tail.", "The rest of the states lies in shells that aren't named, such as most elements' outer s, or in no orbital, as between the atoms. Most metals' empty p shells aren't projected on, so their neighbours' counts and shares take in part of that weight.", "The empty d shell of Ca is projected on for the shares, and not for the counts.", "The d shell of Ca is wide enough to take in part of the neighbours' states, so its weight at the Fermi level can be too high.", "These states are calculated without spin–orbit coupling, which would split Au 5d."], "structure": {"cell": {"a": 4.302, "c": 8.229}, "sites": [["Ca", "2g", 0, 0, 0.2401], ["Pd", "1c", "1/3", "2/3", 0], ["Au", "1f", "2/3", "1/3", 0.5], ["As", "1d", "1/3", "2/3", 0.5], ["As", "1e", "2/3", "1/3", 0]], "relaxed_in": "r²SCAN", "starting_structure": "a calculated one from the Open Quantum Materials Database"}, "values": {"filled_shells": {"Pd 4d": {"electrons_per_atom": 9.5, "centre_eV": -2.78, "lower_mark_eV": -4.4, "upper_mark_eV": -1.1}, "Au 5d": {"electrons_per_atom": 9.7, "centre_eV": -4.96, "lower_mark_eV": -6.2, "upper_mark_eV": -3.2}, "As 4s": {"electrons_per_atom": 1.7, "centre_eV": -11.0, "lower_mark_eV": -11.9, "upper_mark_eV": -5.9}, "As 4p": {"electrons_per_atom": 4.4, "centre_eV": -2.71, "lower_mark_eV": -5.8, "upper_mark_eV": -0.4}}, "states_at_the_fermi_level_per_eV_per_atom": 0.21, "mean_states_per_eV_per_atom_in_ranges_from_the_fermi_level": {"−1.5 to 0 eV": 0.62, "−0.3 to 0 eV": 0.55, "0 to 0.3 eV": 0.17, "0 to 1.5 eV": 0.14}, "shares_at_the_fermi_level_percent": {"As 4p": 46, "Pd 4d": 22, "Ca 3d": 16, "Au 5d": 5, "As 4s": 2, "the rest": 8}, "states_at_the_fermi_level_per_eV_per_atom_of_its_element": {"Ca 3d": 0.099, "Pd 4d": 0.28, "Au 5d": 0.067, "As 4s": 0.016, "As 4p": 0.3}}, "ground_state": {"method": "r²SCAN", "program": "our DFT code", "energy_above_hull_meV_per_atom": 0, "magnetic_order": "none"}, "notes_on_the_results": {"notes": ["Within 1.5 eV of the Fermi level the density of states, per eV and atom and averaged over about 0.1 eV, is highest (0.95) at −0.30 eV. It stays above half of that from −2.88 to −0.12 eV, which reaches beyond those 1.5 eV. Within 1.5 eV of the Fermi level it is lowest (0.057) at +1.20 eV."]}, "run_times": {"this_property": ["Our DFT code, r²SCAN single point with density of states, 2 runs (6 atoms, 500 k-points, 2,592-point k-mesh for the density of states): 43 to 44 s each on 4 vCPUs (AMD EPYC).", "Of these, the runs added for the analysis of the shells (methods run: r²SCAN) used 2.9 vCPU-minutes.", "Of these, the runs added for the analysis of the Fermi level (methods run: r²SCAN) used 2.9 vCPU-minutes.", "A calculation may also rest on runs that weren't added for it."]}}